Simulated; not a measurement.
{"formula": "BeCdSi2P4", "space_group": "I-4", "property": "Raman spectrum", "method": {"name": "harmonic modes at Γ, from force constants, Born charges and Raman tensors by perturbation theory in r²SCAN, with Placzek's formula for a powder's areas at 532 nm and 300 K, off resonance", "program": "The DFT code, with our own scripts for the modes, their symmetries and their areas", "known_error": "In our tests on 40 insulators, half of 110 measured Raman lines were met within 1.4%, and nine in ten within 7%; the line of largest area was the one that is measured strongest in 8 of 10 crystals (whose spectra we took from memory), and no efficiency was set against a measured one."}, "notes": ["Strongest means of largest area. Widths aren't calculated, and a narrow line may stand taller.", "Only a few kinds of bond are examined in naming a mode's motion, so it may also stretch others.", "Stability away from Γ wasn't calculated.", "The remaining notes are on the crystal's structure and ground state.", "The gap in r²SCAN is typically 20 to 30% too narrow, by our tests."], "caution": "Some of these results are doubtful; see the notes after them.", "structure": {"cell": {"a": 5.376, "c": 10.466}, "sites": [["Be", "2a", 0, 0, 0], ["Cd", "2c", 0, 0.5, 0.25], ["Si", "2b", 0, 0, 0.5], ["Si", "2d", 0, 0.5, 0.75], ["P", "8g", 0.2257, 0.2668, 0.8856]], "relaxed_in": "r²SCAN", "starting_structure": "a calculated one from the Open Quantum Materials Database"}, "values": {"lines_allowed_by_symmetry": 15, "strongest_line_cm-1": 315, "strongest_line_percent_of_area": 30, "strongest_line_efficiency_1e-9_per_cm_per_sr": 1300, "total_efficiency_1e-9_per_cm_per_sr": 4300, "lines": [{"frequency_cm-1": 109, "symmetry": "E", "area_percent_of_strongest": 19, "kinetic_energy_and_motion": "Cd 46%, P 36%"}, {"frequency_cm-1": 120, "symmetry": "B", "area_percent_of_strongest": 8, "kinetic_energy_and_motion": "Cd 53%, P 25%, Si 21%"}, {"frequency_cm-1": 222, "symmetry": "E", "area_percent_of_strongest": 83, "kinetic_energy_and_motion": "P 51%, Si 42%"}, {"frequency_cm-1": 240, "symmetry": "B", "area_percent_of_strongest": 33, "kinetic_energy_and_motion": "P 50%, Si 33%, Be 17%"}, {"frequency_cm-1": 298, "symmetry": "E", "area_percent_of_strongest": 27, "kinetic_energy_and_motion": "P 77%"}, {"frequency_cm-1": 315, "symmetry": "A", "area_percent_of_strongest": 100, "kinetic_energy_and_motion": "P 100%"}, {"frequency_cm-1": 337, "symmetry": "A", "area_percent_of_strongest": 7, "kinetic_energy_and_motion": "P 100%"}, {"frequency_cm-1": 339, "symmetry": "B", "area_percent_of_strongest": 11, "kinetic_energy_and_motion": "P 75%, Si 15%"}, {"frequency_cm-1": 385, "symmetry": "A", "area_percent_of_strongest": 8, "kinetic_energy_and_motion": "P 100%; stretches Si–P"}, {"frequency_cm-1": 427, "symmetry": "B", "area_percent_of_strongest": "<1", "kinetic_energy_and_motion": "P 53%, Si 43%; stretches Si–P"}, {"frequency_cm-1": 443, "symmetry": "E", "area_percent_of_strongest": 6, "kinetic_energy_and_motion": "Si 61%, P 26%; stretches Si–P"}, {"frequency_cm-1": 462, "symmetry": "E", "area_percent_of_strongest": 17, "kinetic_energy_and_motion": "P 37%, Be 32%, Si 31%; stretches Si–P and Be–P"}, {"frequency_cm-1": 494, "symmetry": "B", "area_percent_of_strongest": 3, "kinetic_energy_and_motion": "Si 53%, P 26%, Be 21%; stretches Si–P"}, {"frequency_cm-1": 500, "symmetry": "E", "area_percent_of_strongest": 6, "kinetic_energy_and_motion": "Be 42%, P 32%, Si 26%; stretches Be–P and Si–P"}, {"frequency_cm-1": 519, "symmetry": "B", "area_percent_of_strongest": 3, "kinetic_energy_and_motion": "Be 54%, P 30%, Si 16%; stretches Be–P and Si–P"}], "optical_modes_by_where_symmetry_allows_them": {"Raman": "3A", "Raman and infrared": "6B + 6E"}, "mean_electronic_permittivity": 9.38}, "ground_state": {"method": "r²SCAN", "program": "dft", "energy_above_hull_meV_per_atom": 48, "magnetic_order": "none"}, "notes_on_the_results": {"notes": ["The line at 222 cm⁻¹ is 83% as strong as the strongest, so a small error could make them change places.", "In the vibration at 315 cm⁻¹, with the largest move of an atom taken as 0.1 Å, the first-order changes of length include +0.10 Å for Be–P (2.23 Å long), −0.06 to −0.01 Å for Si–P (2.25 to 2.28 Å long, and changing most at 2.28) and −0.03 Å for Cd–P (2.50 Å long).", "For the three strongest lines, the sites with at least 15% of the kinetic energy are: P (100%) in the A line at 315 cm⁻¹; P (51%) and Si2 (32%) in the E line at 222 cm⁻¹; P (50%), Si1 (33%) and Be (17%) in the B line at 240 cm⁻¹. An element's sites are numbered in the structure's order.", "With a least direct gap of only 1.69 eV in r²SCAN, the Raman strengths are rough, and in our test a gap of 1.2 eV gave ZnO the wrong strongest line. They grow fast as a gap narrows, so any error in the gap shows in them, and a laser of 2.33 eV that is near the real gap, or above it, gives other strengths, by resonance.", "Polar modes are given at their transverse frequencies, with only the Raman area that is scattered within about 15 cm⁻¹ of those. Their longitudinal and oblique waves scatter at other frequencies, up to 544 cm⁻¹, and are left out of the lines, the total and the shares."]}, "run_times": {"this_property": ["r²SCAN DFPT Γ-point phonons, permittivity and Born charges with their ground state (8 atoms, 5×5×5 k-mesh, further k-points of its own for the field's response): 25 s on 16 vCPUs (AMD EPYC).", "r²SCAN DFPT Raman tensors and χ⁽²⁾ with their ground state (8 atoms, 5×5×5 k-mesh, 9×9×9 k-mesh for the density and further k-points of its own for the field's response): 4.2 min on 16 vCPUs (AMD EPYC).", "Together these used 73 vCPU-minutes."]}}